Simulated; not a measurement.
{"formula": "BaAcAgS3", "space_group": "Cmcm", "property": "effective masses", "method": {"name": "r²SCAN+rVV10 without spin–orbit coupling or phonons, as the bare bands' conductivity masses, averaged over each edge's carriers at 300 K", "program": "The DFT code and BoltzTraP2 26.3.1", "known_error": "In our tests against HSE06 with spin–orbit coupling, r²SCAN's mean masses were 8% off for the electrons of 12 semiconductors and 13% off for the holes of nine, which were mostly too light."}, "notes": ["A carrier's mass is the harmonic mean over directions.", "The distance to the next band is the least at one k-point, among the states within 0.1 eV of the edge.", "Spin–orbit coupling on its heavy atoms can change the masses markedly.", "Coordinates of k are in the reciprocal axes of the conventional cell.", "The remaining notes are on the crystal's structure and ground state.", "r²SCAN+rVV10 puts Cu's and Ag's filled d levels too high, so such a compound's gap is typically 0.6 to 1.1 eV too narrow, and can close."], "values": {"electron_mass_mₑ": 0.71, "electron_masses_by_direction_mₑ": {"along a": 0.48, "along b": 0.88, "along c": 1.1}, "electron_density_of_states_mass_mₑ": 0.76, "effective_density_of_conduction_states_at_300_K_per_cm3": 1.6e+19, "conduction_bottom_at": "zone-boundary point k = (0, 1, 0)", "distance_to_the_next_conduction_band_eV": 0.4, "hole_mass_mₑ": 1.5, "hole_masses_by_direction_mₑ": {"along b": 1.2, "along a": 1.2, "along c": 2.6}, "hole_density_of_states_mass_mₑ": 2.1, "effective_density_of_valence_states_at_300_K_per_cm3": 7.6e+19, "valence_top_at": "Γ", "distance_to_the_next_valence_band_eV": 0.0}, "structure": {"cell": {"a": 4.309, "b": 13.685, "c": 11.079}, "sites": [["Ag", "4c", 0, 0.4724, 0.25], ["Ba", "4c", 0, 0.7483, 0.25], ["Ac", "4a", 0, 0, 0], ["S", "4c", 0, 0.0808, 0.25], ["S", "8f", 0, 0.3585, 0.069]], "relaxed_in": "r²SCAN+rVV10", "starting_structure": "a calculated one from the Alexandria database"}, "ground_state": {"method": "r²SCAN+rVV10", "program": "dft", "energy_above_hull_meV_per_atom": 9, "magnetic_order": "none"}, "run_times": {"this_property": ["r²SCAN+rVV10 single point with band energies, 6 runs (12 atoms, 40 k-points): from 11 s (bands at 42 k-points) to 36 s (bands at 320 k-points) on 16 vCPUs, summing to 2.5 min.", "BoltzTraP2, band interpolation and Boltzmann transport (12 atoms, 6 bands, 575 irreducible k-points): 12 s on 4 vCPUs (Intel Xeon).", "Together these used 41 vCPU-minutes."]}}